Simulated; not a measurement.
{"formula": "MgB4", "space_group": "Pnma", "property": "relaxed structure and ground state", "method": {"name": "B3LYP", "program": "dft", "in_general": "The crystal is relaxed with density functional theory in a plane-wave PAW code, using B3LYP, a hybrid functional that was fitted to molecules, with a fifth of exact exchange, with spin. DFT starts from a learned potential's guess (PET-MAD or PET-OMat) where that lies near the starting structure, and from the starting structure too where the guess goes far. A few collinear magnetic orders are tried wherever a moment survives, and the relaxation keeps the starting symmetry unless such an order lowers it. All this is at 0 K, for perfectly ordered crystals, without zero-point energy, spin–orbit coupling, a Hubbard U or long-range dispersion forces. Here r²SCAN relaxes each crystal first and searches its magnetic orders. B3LYP then relaxes it again on a coarser k-mesh, and its energy is corrected to the usual mesh by the change that r²SCAN shows between the two. In HSE06, where we tested it, that leaves an error of about 2 meV per atom in an insulator, and up to 20 in a metal. Where both functionals give a crystal no moments and a gap of over 0.15 eV, and r²SCAN shows that the coarser mesh displaces its structure, that is corrected in the same way."}, "values": {"volume_Å3_per_atom": 8.93, "density_g_per_cm3": 2.51, "formation_energy_eV_per_atom": -0.193, "band_gap_eV": 1.13, "least_direct_gap_eV": 1.43, "magnetic_order": "none"}, "structure": {"cell": {"a": 5.538, "b": 4.382, "c": 7.357}, "sites": [["Mg", "4c", 0.0358, 0.25, 0.1377], ["B", "4c", 0.0502, 0.25, 0.649], ["B", "4c", 0.2224, 0.25, 0.849], ["B", "8d", 0.1313, 0.0583, 0.4369]], "relaxed_in": "B3LYP", "starting_structure": "a measured one from the Crystallography Open Database", "before_relaxation": {"space_group": "Pnma", "cell": {"a": 5.464, "b": 4.428, "c": 7.472}, "sites": [["Mg", "4c", 0.051, 0.25, 0.136], ["B", "4c", 0.059, 0.25, 0.646], ["B", "4c", 0.225, 0.25, 0.843], ["B", "8d", 0.13, 0.058, 0.434]]}}, "measured": ["Measured at an unlisted temperature: a = 5.464 Å, b = 4.428 Å and c = 7.472 Å (Comptes Rendus Hebdomadaires des Seances de l'Academie des Sciences, Serie C, Sciences Chimiques 275, 41, 1972; COD 1511477). The relaxed volume is 1.2% smaller. In the measured cell, the relaxed fractional coordinates put every atom within 0.09 Å of its measured place."], "notes_on_the_results": {"notes": ["Relaxed MgB₄: space group Pnma, 20 atoms in the primitive cell, 8.93 Å³ per atom, 2.51 g/cm³", "Neighbours: Mg has 13 B at 2.36 to 3.00 Å and 2 Mg at 3.01 Å [2 more B at 3.17 Å]. B1 has 6 B at 1.75 to 1.83 Å and 2 Mg at 2.74 Å. B2 has 4 B (2 at 1.70, 1 at 1.75 and 1 at 1.82 Å) and 3 Mg (1 at 2.36 and 2 at 2.62 Å). B3 has 5 B at 1.68 to 1.83 Å and 3 Mg (1 at 2.41, 1 at 2.45 and 1 at 2.72 Å).", "Formation energy: −0.193 eV per atom, from hcp Mg (space group P6_3/mmc) and α-rhombohedral B (space group R-3m).", "Magnetism: no moments.", "r²SCAN had relaxed the crystal to 8.88 Å³ per atom.", "Band gap (B3LYP): 1.13 eV, indirect, from Γ to a point near k = (0.29, 0, 0.47). The least direct gap is 1.43 eV, at Γ. On this structure r²SCAN's gap is 0.41 eV, and its least direct gap is 0.76 eV. Here k is in the reciprocal axes of the conventional cell."]}, "run_times": {"this_calculation": ["r²SCAN single point, 4 runs (20 atoms): from 4 s (54 k-points) to 14 s (224 k-points) on 4 vCPUs (AMD EPYC), summing to 40 s.", "r²SCAN relaxation (20 atoms, 96 k-points, 8 steps): 5 s on 16 vCPUs (AMD EPYC).", "B3LYP relaxation (20 atoms, 54 k-points, 7 steps): 83 s on 16 vCPUs (Intel Xeon).", "r²SCAN single point with band energies (20 atoms, 120 k-points, bands at 151 k-points): 6 s on 16 vCPUs (AMD EPYC).", "r²SCAN single point with band energies, 3 runs (20 atoms, 120 k-points): from 5 s to 6 s (both of those: bands at 7 k-points) on 4 vCPUs (AMD EPYC), summing to 17 s.", "B3LYP single point (20 atoms, 108 k-points): 14 s on 16 vCPUs (AMD EPYC).", "B3LYP single point with band energies (20 atoms, 108 k-points, bands at 2 k-points): 38 s on 16 vCPUs (Intel Xeon).", "Together these used 43 vCPU-minutes."]}}